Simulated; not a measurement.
{"formula": "AgCrGeS3", "space_group": "Cmcm", "property": "relaxed structure and formation energy", "method": {"name": "r²SCAN", "program": "dft", "known_error": "On compounds other than oxides and halides in our tests, it missed measured formation enthalpies by 0.06 eV per atom and volumes by 1.6% on average. Its competing phases and elements may have used one too. Put on one zero, their energies agreed within 0.13 meV per atom in nine of ten, but about one magnetic run in fifty ended in another state."}, "notes": ["A learned potential took the relaxation's first steps, and DFT finished it. No distortion of lower symmetry was looked for, except any that an order of spins or orbitals brings, so the crystal may be unstable against one.", "The hull is built from a list of measured and predicted phases of these elements, in the same method. Most of those were relaxed by a learned potential and then loosely by DFT, which in a few left the potential's cell as it was.", "In our tests the cohesive energies of 22 transition metals missed by 0.4 eV per atom on average, and a compound carries its elements' errors in proportion.", "A label such as S1 counts that element's sites, in the structure's order.", "Our list of phases has no other structure of this formula, so none was compared.", "r²SCAN can choose the wrong magnetic order, or give one to a crystal that really has none."], "caution": "Some of these results are doubtful; see the notes after them.", "structure": {"cell": {"a": 3.492, "b": 14.06, "c": 9.545}, "sites": [["Ag", "4c", 0, 0.3126, 0.25], ["Cr", "4a", 0, 0, 0], ["Ge", "4c", 0, 0.6582, 0.25], ["S", "4c", 0, 0.0411, 0.25], ["S", "8f", 0, 0.3838, 0.0173]], "relaxed_in": "r²SCAN", "before_relaxation": {"source": "a calculated one from the Open Quantum Materials Database", "space_group": "Cmcm", "cell": {"a": 3.5, "b": 14.237, "c": 9.497}, "sites": [["Ag", "4c", 0, 0.312, 0.25], ["Cr", "4a", 0, 0, 0], ["Ge", "4c", 0, 0.6582, 0.25], ["S", "4c", 0, 0.0406, 0.25], ["S", "8f", 0, 0.3861, 0.0171]]}}, "values": {"formation_energy_eV_per_atom": -0.526, "energy_above_hull_meV_per_atom": 70, "cohesive_energy_eV_per_atom": 3.71, "band_gap_eV": 0.89, "gap_is_direct": false, "least_direct_gap_eV": 1.14, "density_g_per_cm3": 4.66, "volume_Å3_per_atom": 19.52, "magnetic_order": "antiferromagnetic", "kind_of_order_is_decided_in_this_method": true, "net_moment_μB_per_formula_unit": 0.0, "dimensions_of_bonding": 3, "is_polar": false, "nearest_neighbours_Å": {"Cr–S": 2.4, "Ge–S": 2.4, "Ag–S": 2.44}, "neighbours": {"Ag": "2 S at 2.44 Å (131° apart) and 2 Ge at 2.79 Å [AgS₂Ge₂, with angles of 78, 109 and 131°]", "Cr": "6 S (4 at 2.40 and 2 at 2.46 Å) [CrS₆ octahedron, angles 85 to 95°]", "Ge": "4 S (2 at 2.40 and 2 at 2.62 Å) and 2 Ag at 2.79 Å [GeS₄, all to one side, with angles of 81, 93 and 154°]", "S1": "2 Ge at 2.40 Å and 2 Cr at 2.46 Å", "S2": "2 Cr at 2.40 Å, 1 Ag at 2.44 Å and 1 Ge at 2.62 Å"}, "shortest_distances_of_other_pairs_Å": {"Ag–Ag": 3.49, "Cr–Cr": 3.49, "Ge–Ge": 3.49, "Cr–Ge": 3.7, "Ag–Cr": 3.96}, "lowest_mixture_of_other_formulas": [{"formula": "AgCrS2", "space_group": "R-3m", "share_of_atoms": 0.667, "formation_energy_eV_per_atom": -0.744, "structure_is_by_analogy": true}, {"formula": "GeS2", "space_group": "P2_1/c", "share_of_atoms": 0.25, "formation_energy_eV_per_atom": -0.402, "structure_is_from": "the Materials Project"}, {"formula": "Ge", "share_of_atoms": 0.083}], "energy_above_that_mixture_meV_per_atom": 70}, "notes_on_the_results": {"notes": ["Through its 6 S, Cr shares edges with 2 Cr and 4 Ge, and corners with 2 Cr (Cr–S–Cr 153°). Through its 4 S, Ge shares edges with 4 Cr, and corners with 2 Ge (Ge–S–Ge 93°). That count leaves out Ag.", "The formation energy is relative to fcc Ag, antiferromagnetic bcc Cr, diamond Ge and orthorhombic S₈.", "The AgCrS₂ in the mixture lies 14 meV per atom below a measured form, which is in space group R3m (COD 1534298).", "In rougher runs, whose k-points may differ, another magnetic order lies only 2.2 meV per Cr above the one that is given, and has a gap in r²SCAN that is about 0.4 eV narrower.", "The band gap is indirect, from a point near k = (0.11, 1, 0.5) to a point near k = (0.36, 1, 0.06). The least direct gap lies at a point near k = (0.47, 0.47, 0.44). Here k is in the reciprocal axes of the conventional cell.", "Without a U, the gap in r²SCAN of a compound with moments on an open d shell can be several times too narrow."]}, "run_times": {"relaxation_and_ground_state": ["The learned potential PET-OMat, first guess at the structure, which DFT may not use (12 atoms): 9 s on 4 vCPUs (Intel Xeon).", "r²SCAN single point, 5 runs (12 atoms): from 13 s (80 k-points, light settings) to 21 s (80 k-points, spin-polarised, light settings) on 4 vCPUs (AMD EPYC), summing to 85 s.", "r²SCAN single point, 11 runs (spin-polarised): from 10 s (12 atoms, 192 k-points) to 36 s (48 atoms, 36 k-points, light settings) on 16 vCPUs (AMD EPYC), summing to 2.8 min.", "r²SCAN relaxation (12 atoms, 80 k-points, spin-polarised, 7 steps): 19 s on 16 vCPUs (AMD EPYC).", "r²SCAN single point with band energies, 4 runs (12 atoms, 180 k-points, spin-polarised): from 14 s (bands at 15 k-points) to 24 s (bands at 158 k-points) on 16 vCPUs (AMD EPYC), summing to 74 s.", "Together these used 76 vCPU-minutes."]}}